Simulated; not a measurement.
{"formula": "Ca5GeBr12", "space_group": "C2/m", "property": "effective masses", "method": {"name": "r²SCAN+rVV10 without spin–orbit coupling or phonons, as the bare bands' conductivity masses, averaged over each edge's carriers at 300 K", "program": "The DFT code and BoltzTraP2 26.3.1", "known_error": "We have no test on bands as narrow as its holes', whose masses depend strongly on the functional, and whose real carriers often hop as small polarons, while in our tests the electrons' masses of 12 semiconductors were 8% off HSE06's."}, "notes": ["The layers lie in the ab plane.", "A carrier's mass is the harmonic mean over directions.", "The distance to the next band is the least at one k-point, among the states within 0.1 eV of the edge.", "A density-of-states mass gives the effective density of states at 300 K, and can lie under the conductivity mass where a band isn't parabolic.", "The calculated cell is nearly 3 copies of a smaller one. That folds the bands, so the next band can be the same one, brought from another wavevector.", "The remaining notes are on the crystal's structure and ground state.", "The gap of a halide in r²SCAN+rVV10 is typically 25 to 35% too narrow, by our tests."], "values": {"electron_mass_mₑ": 2.3, "electron_masses_by_direction_mₑ": {"along b": 1.7, "along a": 1.7, "normal to the ab plane": 13}, "electron_mass_within_layers_mₑ": 1.7, "electron_density_of_states_mass_mₑ": 2.1, "effective_density_of_conduction_states_at_300_K_per_cm3": 7.5e+19, "distance_to_the_next_conduction_band_eV": 0.29, "hole_mass_mₑ": 5.4, "hole_masses_by_direction_mₑ": {"at 9° from a": 4.2, "along b": 4.3, "at 9° from the normal to the ab plane": 12}, "hole_mass_within_layers_mₑ": 4.3, "hole_density_of_states_mass_mₑ": 6.8, "effective_density_of_valence_states_at_300_K_per_cm3": 4.4e+20, "distance_to_the_next_valence_band_eV": 0.59}, "structure": {"cell": {"a": 7.259, "b": 12.573, "c": 12.726, "beta": 100.96}, "sites": [["Ca", "2a", 0, 0, 0], ["Ca", "4g", 0, 0.3334, 0], ["Ca", "4h", 0, 0.1667, 0.5], ["Ge", "2d", 0, 0.5, 0.5], ["Br", "4i", 0.2156, 0, 0.6239], ["Br", "4i", 0.375, 0, 0.1256], ["Br", "8j", 0.2041, 0.3372, 0.6239], ["Br", "8j", 0.1245, 0.1668, 0.8737]], "relaxed_in": "r²SCAN+rVV10", "starting_structure": "a calculated one from the Alexandria database"}, "ground_state": {"method": "r²SCAN+rVV10", "program": "dft", "energy_above_hull_meV_per_atom": 3, "magnetic_order": "none"}, "run_times": {"this_property": ["r²SCAN+rVV10 single point with band energies, 5 runs (18 atoms, 24 k-points): from 13 s (bands at 33 k-points) to 99 s (bands at 320 k-points) on 16 vCPUs (Intel Xeon), summing to 3.9 min.", "r²SCAN+rVV10 single point with band energies (18 atoms, 24 k-points, bands at 1 k-point): 22 s on 4 vCPUs (Intel Xeon).", "BoltzTraP2, band interpolation and Boltzmann transport (18 atoms, 5 bands, 275 irreducible k-points): 3 s on 4 vCPUs (Intel Xeon).", "Together these used 64 vCPU-minutes."]}}